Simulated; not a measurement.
{"formula": "W5B21", "space_group": "P6_3/m", "property": "relaxed structure and ground state", "method": {"name": "PBE", "program": "dft", "in_general": "The crystal is relaxed with density functional theory in a plane-wave PAW code, using PBE, a GGA functional, with spin. DFT starts from a learned potential's guess (PET-MAD or PET-OMat) where that lies near the starting structure, and from the starting structure too where the guess goes far. A few collinear magnetic orders are tried wherever a moment survives, and the relaxation keeps the starting symmetry unless such an order lowers it. All this is at 0 K, for perfectly ordered crystals, without zero-point energy, spin–orbit coupling, a Hubbard U or long-range dispersion forces.", "caveats": ["The compound usually called WB₄ is really about WB₄.₂, with triangles of B in place of a third of the W on one site, at random. This is an ordered model of it. Stoichiometric WB₄, made under high pressure, is calculated apart."]}, "values": {"volume_Å3_per_atom": 8.58, "density_g_per_cm3": 8.53, "formation_energy_eV_per_atom": -0.232, "band_gap_eV": 0.0, "magnetic_order": "none"}, "structure": {"cell": {"a": 8.998, "c": 6.364}, "sites": [["W", "2a", 0, 0, 0.25], ["W", "2c", "1/3", "2/3", 0.25], ["W", "6h", -0.0016, 0.3352, 0.25], ["B", "6h", 0.548, 0.3365, 0.25], ["B", "12i", 0.1107, 0.2226, 0.0017], ["B", "12i", 0.1109, 0.554, -0.0053], ["B", "12i", 0.2197, 0.4439, -0.0042]], "relaxed_in": "PBE", "starting_structure": "a guess, made by ordering the partly filled sites of the structure that Lech et al. measured in 2015", "before_relaxation": {"space_group": "P6_3/m", "cell": {"a": 9.008, "c": 6.336}, "sites": [["W", "2a", 0, 0, 0.25], ["W", "2c", "1/3", "2/3", 0.25], ["W", "6h", 0, 0.3333, 0.25], ["B", "6h", 0.5479, 0.3333, 0.25], ["B", "12i", 0.1106, 0.2211, 0], ["B", "12i", 0.1122, 0.5561, 0], ["B", "12i", 0.2228, 0.4455, 0]]}}, "notes_on_the_results": {"notes": ["Relaxed W₅B₂₁: space group P6_3/m, 52 atoms in the primitive cell, 8.58 Å³ per atom, 8.53 g/cm³", "Neighbours: W1 and W2 have 12 B at 2.35 to 2.38 Å and 3 W at 3.00 to 3.02 Å. W3 has 14 B at 2.32 to 2.64 Å and 2 W at 3.00 and 3.02 Å. B1 has 6 B (2 at 1.82, 2 at 1.84 and 2 at 1.87 Å) and 2 W at 2.58 and 2.64 Å. B2 has 3 B at 1.73 Å and 4 W (1 at 2.35, 2 at 2.36 and 1 at 2.37 Å). B3 and B4 have 4 B at 1.70 to 1.84 Å and 3 W at 2.32 to 2.38 Å.", "Formation energy: −0.232 eV per atom, from bcc W (space group Im-3m) and α-rhombohedral B (space group R-3m).", "Magnetism: no moments. No lower state came from starting with parallel or opposed spins.", "Band gap (PBE): none, so it is a metal. The density of states at the Fermi level, averaged over about 0.1 eV, is 0.12 per eV per atom."]}, "run_times": {"this_calculation": ["The learned potential PET-MAD, first guess at the structure, which DFT may not use (52 atoms): 17 s on 4 vCPUs (Intel Xeon).", "PBE single point (52 atoms, 36 k-points, spin-polarised): 30 s on 4 vCPUs (AMD EPYC).", "PBE single point, 10 runs: from 6 s (52 atoms, 96 k-points, light settings) to 75 s (52 atoms, 96 k-points, spin-polarised, light settings) on 16 vCPUs, summing to 3.9 min.", "PBE relaxation (52 atoms, 150 k-points, 6 steps): 15 s on 16 vCPUs (AMD EPYC).", "PBE single point with band energies (52 atoms, 150 k-points, bands at 96 k-points): 32 s on 16 vCPUs (AMD EPYC).", "Together these used 78 vCPU-minutes."]}}